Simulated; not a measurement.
{"step": "CH3OH* → CH2OH* + H*", "covered_by": "(EtCp)*, 3 in the cell, or 1.8 a nm²", "abbreviations": {"EtCp": "ethylcyclopentadienyl, C7H9"}, "face": "Ru(10-15)", "about": "Part of a network of reactions for the thermal atomic layer deposition of Ru on itself. The slab was cut from the crystal at rev-vdW-DF2's lattice (a = 2.711, c = 4.276 Å), and is 7.2 Å thick, with its lowest 50% of atoms held. It has narrow (0001) terraces, between steps of both close-packed sorts. In rev-vdW-DF2's tests of this slab with Cl, CO and an adatom, a finer k-mesh than the energies' moved an energy of adsorption by up to 0.01 eV (0.6%), a wider cell (where the site was the same) by 0.01 eV (0.6%), and more held layers by 0.13 eV (7.0%), where the percentages are of those energies' mean size.", "method": "Plane-wave PAW DFT in our DFT code. rev-vdW-DF2 made the structures and vibrations, from starts that learned potentials proposed, and r²SCAN+rVV10, optB88-vdW and RPBE are single points on those structures. optB88-vdW is close kin to rev-vdW-DF2, so their agreement shows little. RPBE has no dispersion, so it binds large fragments too weakly, to the slab and to each other. A star marks what is adsorbed. Energies are electronic, with no zero-point energy unless they say so. PET-MAD ran with D3 dispersion. The slab is Ru100, with its lowest 50 atoms held, in a cell of 1.69 nm² by 25 Å, with a dipole correction. Its k-mesh is 2×2 shifted for structures and 2×2 shifted for energies, which are extrapolated from a Gaussian smearing of 0.2 eV. Each energy had a search for lower electronic states. rev-vdW-DF2's also tested for a magnet, and the other methods have spin only where it found one. In a bond or a structure the slab's atoms are marked (s) and the layer's (l), and z is from the slab's highest atom under the layer alone. Atoms count as bonded within 1.22 times the sum of their covalent radii plus 0.1 Å, and hollows of different stacking aren't told apart. Wavenumbers are with the slab held still, so by the reduced mass the stretch of a bond to one of its atoms is too low, by up to about half where that atom is much the lighter. The layer is held still too, so the stretch of a heavy atom's bond to one of its light atoms can be several times too low. The layer's copies are spectators, and whatever the equation names is added to them. Every structure has that same count, which stay whole on the slab but are arranged anew, and its energy is taken against the layer alone, as its own search arranged it, which needn't be the lowest way. What is added can squeeze the spectators into the rest of a small cell, which can cost more than on a wide face at this coverage. Only a metal atom that is added, bare or in a complex, may bond to spectators, and not if one of its ligands is their like. Any other bond to one counts as another species, and so as another step. Whether such a layer would form, or last at a process's temperature, isn't tested here. Each reactant and product is at its lowest found, in a cell of its own with the whole layer.", "the_layer_alone_in_rev-vdW-DF2": {"copies_by_their_bonds": {"C to 1 Ru (×4)": 2, "C to 1 Ru (×5)": 1}}, "search": "The learned potential PET-MAD began 18 scans and 40 guesses with the bonds half made, tried tops in 112 further arrangements of the spectators, and refined the lowest. DFT tried 3 of its lowest paths, and a lower one may exist. Moves between sites, of the spectators too, are taken to be faster than the step.", "known_errors": ["Against 15 barriers of small molecules on Ru, Rh, Ir and NiAl, derived from measurements (three are those of functionals that match molecular beams, one of them RPBE), the mean absolute error was 0.41 eV (46% of the mean size) in rev-vdW-DF2, 0.50 (55%) in r²SCAN+rVV10, 0.35 (39%) in optB88-vdW and 0.16 (18%) in RPBE. On average rev-vdW-DF2 put the 7 from the gas 0.56 eV (77%) too low, the 5 splittings on the surface 0.29 eV (31%) too low and the 3 recombinations 0.28 eV (22%) too high. In rev-vdW-DF2, 29 differences between them of over 0.2 eV (0.87 on average) were 58% off, and 86% had the right sign. So rev-vdW-DF2 missed our pass mark (0.2 eV and 25%, with differences under 50% off and 85% right in sign). RPBE met it. Trends between faces are barely tested. No measured case had a halogen, a precursor or a large ligand, or was on Mo or a silicide.", "That check is of clean faces. Among spectators only two values were checked, water's binding among O on Ru and CO's barrier to burning among O on Rh (with 0.44 of a layer, against the measured 0.5), and the mean absolute error was 0.18 eV (20% of the mean size) in rev-vdW-DF2, 0.33 (37%) in r²SCAN+rVV10, 0.18 (21%) in optB88-vdW and 0.27 (30%) in RPBE. These are too few for a pass.", "A lower arrangement may exist. A fragment that is no step's reactant has seldom had such a start.", "Of 161 random states and tops on covered faces, a search twice as long from another seed found one lower by over 0.1 eV for 29 (18%), by 1.12 eV at most, and only a higher one for 25. It found one for 1 of the 2 that had none.", "In 14 random cases with no spin in the narrower cells, VASP's r²SCAN+rVV10 gave the saddles' heights over their two ends within 0.008 eV of this program's on average (1.0% of their mean size), and 0.04 eV at worst."], "outcome": "The top is a saddle that was converged on DFT's forces, with a negative curvature along its mode. DFT relaxations from its two sides gave the structures before and after it. Those could stop at 0.05 eV/Å, so either may be a shelf and no true minimum.", "top_above_the_reactants_eV": {"covered": {"rev-vdW-DF2": 0.58, "r²SCAN+rVV10": 0.59, "optB88-vdW": 0.64, "RPBE": 0.71, "range": "0.13 eV, 21% of their mean size (0.06 eV without RPBE)"}, "clean": {"rev-vdW-DF2": 0.41, "r²SCAN+rVV10": 0.39, "optB88-vdW": 0.52, "RPBE": 0.63}}, "top_above_the_free_molecule_eV": {"covered": {"rev-vdW-DF2": -0.19, "r²SCAN+rVV10": -0.31, "optB88-vdW": -0.16, "RPBE": 0.75, "range": "1.06 eV, 301% of their mean size (0.15 eV without RPBE)", "signs": "differ, but only by RPBE's"}, "clean": {"rev-vdW-DF2": -0.61, "r²SCAN+rVV10": -0.81, "optB88-vdW": -0.52, "RPBE": 0.23}}, "top_above_the_products_eV": {"covered": {"rev-vdW-DF2": 1.02, "r²SCAN+rVV10": 1.12, "optB88-vdW": 0.91, "RPBE": 1.0, "range": "0.21 eV, 21% of their mean size (0.21 eV without RPBE)"}, "clean": {"rev-vdW-DF2": 0.85, "r²SCAN+rVV10": 0.91, "optB88-vdW": 0.9, "RPBE": 0.89}}, "reaction_energy_eV": {"covered": {"rev-vdW-DF2": -0.44, "r²SCAN+rVV10": -0.53, "optB88-vdW": -0.27, "RPBE": -0.29, "range": "0.26 eV, 68% of their mean size (0.26 eV without RPBE)", "signs": "agree"}, "clean": {"rev-vdW-DF2": -0.44, "r²SCAN+rVV10": -0.52, "optB88-vdW": -0.37, "RPBE": -0.26}}, "rise_of_the_top_from_the_clean_face_eV": {"rev-vdW-DF2": 0.43, "r²SCAN+rVV10": 0.49, "optB88-vdW": 0.36, "RPBE": 0.52, "range": "0.16 eV, 36% of their mean size (0.13 eV without RPBE)", "signs": "agree"}, "rates": {"about": "By transition-state theory, at kT/h over the highest in free energy of the top and the two sides, with no tunnelling, diffusion or count of equivalent paths. Where two fragments meet, a constant is per site, and is to be multiplied by both coverages. The adsorbate's atoms vibrate harmonically on a rigid slab, with imaginary modes and those under 50 cm⁻¹ raised to that, which understates the entropy of what is loosely bound. They leave out the layer's own vibrations and the entropy of its arrangements.", "°C": [200, 300, 400], "forward": {"rev-vdW-DF2_zero_point_change_to_the_top_eV": -0.16, "rev-vdW-DF2_prefactor_over_the_top_at_300_°C_per_s": "3.7e+12", "log10_rate_constant_per_s": {"rev-vdW-DF2": [8.0, 8.8, 9.5], "r²SCAN+rVV10": [8.0, 8.8, 9.4], "optB88-vdW": [7.4, 8.4, 9.0], "RPBE": [6.7, 7.8, 8.5], "range": [1.3, 1.0, 1.0], "range_without_RPBE": [0.6, 0.4, 0.5]}}, "backward": {"rev-vdW-DF2_zero_point_change_to_the_top_eV": 0.05, "rev-vdW-DF2_prefactor_over_the_top_at_300_°C_per_s": "1.0e+13", "log10_rate_constant_per_s": {"rev-vdW-DF2": [1.5, 3.5, 5.0], "r²SCAN+rVV10": [0.5, 2.7, 4.3], "optB88-vdW": [2.7, 4.6, 5.9], "RPBE": [1.8, 3.8, 5.2], "range": [2.2, 1.9, 1.6], "range_without_RPBE": [2.2, 1.9, 1.6]}}, "from_the_gas": {"about": "Of an ideal gas that is trapped at every collision, and then either leaves or takes this step, on 15 sites a nm². It assumes a free way to where the path begins, which may be a ready hole in the layer, so the real chance may be orders of magnitude lower.", "collisions_per_site_and_s_at_10_Pa": [14000.0, 13000.0, 12000.0], "log10_chance_per_collision_if_the_way_in_is_free": {"rev-vdW-DF2": [-0.9, -1.3, -1.5], "r²SCAN+rVV10": [-0.1, -0.4, -0.7], "optB88-vdW": [-1.2, -1.5, -1.7], "RPBE": [-10.8, -9.5, -8.5], "range": [10.7, 9.1, 7.8], "range_without_RPBE": [1.1, 1.1, 1.0]}}}, "in_rev-vdW-DF2": {"apart": {"CH3OH*": "O to 1 Ru", "CH2OH*": "C to 2 Ru; H to 1 Ru", "H*": "H to 3 Ru"}, "along_the_path": {"before": {"eV_against_the_top_on_the_structures_mesh": -0.51, "parting_C1–H4_Å": 1.11, "bonded": "O to 1 Ru"}, "top": {"eV_against_the_top_on_the_structures_mesh": 0.0, "parting_C1–H4_Å": 1.44, "bonded": "C to 1 Ru; H to 1 Ru; O to 1 Ru"}, "after": {"eV_against_the_top_on_the_structures_mesh": -0.97, "parting_C1–H4_Å": 2.4, "bonded": "C to 1 Ru; H to 2 Ru; O to 1 Ru"}}, "at_the_top": {"bonds_to_the_slab_Å": {"C1–Ru(s)": [2.24], "H4–Ru(s)": [1.67], "O5–Ru(s)": [2.28]}, "own_bonds_Å": {"C1–H2": 1.1, "C1–H3": 1.1, "C1–O5": 1.47, "O5–H6": 0.99}, "bader_charge_e": -0.15, "bader_charges_e": {"C1": 0.26, "H2": 0.03, "H3": 0.06, "H4": -0.01, "O5": -1.03, "H6": 0.55}, "work_function_eV": {"the_layer_alone": 3.8, "with_it": 3.66}, "wavenumbers_cm-1": "873i 74 132 151 252 288 469 538 751 839 1071 1224 1287 1387 1908 2919 3001 3401", "to_the_nearest_spectators_Å": ["O5–H(l) 2.70", "H3–H(l) 2.72", "H6–H(l) 2.89"], "structure_Å": "C1 0.00 0.00 2.16; H2 0.65 -0.11 3.04; H3 -0.92 -0.58 2.33; H4 1.05 -0.70 1.45; O5 -0.39 1.41 2.11; H6 0.44 1.93 1.95; Ru(s) 0.18 -0.64 0.02; Ru(s) -1.13 1.71 -0.03; H(l) -1.37 3.91 2.45; H(l) -3.35 0.38 1.58; H(l) 2.90 3.41 1.70"}}, "notes": ["Some of the clean face's values are from a cell of another width."], "doubts": ["The barrier to getting through the layer from the gas has no estimate here, and may be what limits this step."], "run_times": ["a search for a fragment's layers with the learned potential PET-MAD (260 atoms): 8,901 s on 16 vCPUs (AMD EPYC).", "anneals by molecular dynamics, and relaxations with a learned potential, and not DFT (148 atoms): 145 s on one shared H100.", "relaxations with a learned potential, and not DFT (148 atoms): 2 s on one shared H100.", "rev-vdW-DF2 relaxation of a slab in our DFT code, 4 runs (148 atoms): 426 to 940 s each on 16 vCPUs (AMD EPYC).", "rev-vdW-DF2 single point on a slab in our DFT code, with a search for lower electronic states, 4 runs (148 to 154 atoms): 83 to 1,580 s each on 16 vCPUs (AMD EPYC, Intel Xeon).", "a search for a fragment's poses with the learned potential PET-MAD (106 atoms): 294 s on 16 vCPUs (Intel Xeon).", "a search for a step's saddles with the learned potential PET-MAD, 2 runs (106 to 154 atoms): 728 to 1,783 s each on 16 vCPUs (AMD EPYC).", "a search for a fragment's poses among spectators with the learned potential PET-MAD (154 atoms): 1,236 s on 16 vCPUs (Intel Xeon).", "rev-vdW-DF2 search for a saddle and its ends in our DFT code, with the learned potential PET-MAD choosing the steps (154 atoms): 2,960 s on 16 vCPUs (AMD EPYC).", "r²SCAN+rVV10 single point on a slab in our DFT code, with a search for lower electronic states, 2 runs (148 to 154 atoms): 333 to 412 s each on 16 vCPUs (AMD EPYC).", "optB88-vdW single point on a slab in our DFT code, with a search for lower electronic states, 2 runs (148 to 154 atoms): 159 to 184 s each on 16 vCPUs (Intel Xeon).", "RPBE single point on a slab in our DFT code, with a search for lower electronic states, 2 runs (148 to 154 atoms): 105 to 281 s each on 16 vCPUs (Intel Xeon).", "rev-vdW-DF2 force constants of an adsorbate by finite differences in our DFT code (154 atoms): 1,163 s on 16 vCPUs (AMD EPYC)."]}